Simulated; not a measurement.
{"formula": "Cs3Ir2H9", "space_group": "P6_3/mmc", "property": "Mössbauer parameters", "of": {"nucleus": "193Ir"}, "method": {"name": "r²SCAN", "program": "dft", "known_error": "These runs use's own PAW data, which differ from the ground state's."}, "notes": ["Spin–orbit coupling is left out, which can move the gradients at and beside Ir. In our tests it moved some heavy elements' by next to nothing, and Bi's in Bi₂Se₃ by over half.", "The remaining notes are on the crystal's structure and ground state.", "The gap in r²SCAN is typically 20 to 30% too narrow, by our tests."], "structure": {"cell": {"a": 6.289, "c": 15.42}, "sites": [["Cs", "2b", 0, 0, 0.25], ["Cs", "4f", "1/3", "2/3", 0.0879], ["Ir", "4f", "1/3", "2/3", 0.6681], ["H", "6h", 0.5419, 0.0838, 0.25], ["H", "12k", 0.2215, 0.443, 0.5998]], "relaxed_in": "r²SCAN", "starting_structure": "a calculated one from the Alexandria database"}, "values": {"sites": {"Ir": {"isomer_shift_mm_per_s": 0.45, "quadrupole_splitting_mm_per_s": -3.22, "Vzz_1e21_V_per_m2": -20.9, "asymmetry": 0, "Vzz_axis": "along c"}}}, "ground_state": {"method": "r²SCAN", "program": "dft", "energy_above_hull_meV_per_atom": 0, "magnetic_order": "none"}, "notes_on_the_results": {"notes": ["The parameters are for atoms at rest. Velocities are for the γ ray of 73 keV. The splitting has the sign of eQVzz, for the ground level's tabulated quadrupole moment Q of +751 mb (Stone, IAEA, INDC(NDS)-0833, 2021).", "By Löwdin's projections in the DFT code, Ir's d orbitals hold 7.98 electrons, and dxy + dx²−y² − (dxz + dyz)/2 − dz² is +0.32, with z along the axis of Vzz. These counts move charge from anions to cations, so they compare only between sites with like neighbours, and to about 0.03 electron. A positive imbalance makes Vzz more positive, but uneven p orbitals, which aren't counted, often outweigh it.", "The isomer shift is against Ir metal, from the density at the nucleus by a straight line that is fitted to the measured shifts of 7 sites. So few sites make the known error itself unsure, and five of them are complex ions, which we calculated in salts of our own choice."]}, "run_times": {"this_property": ["r²SCAN single point with electric field gradients (28 atoms, 108 k-points): 24 s on 4 vCPUs (Intel Xeon).", "r²SCAN single point (28 atoms, 108 k-points): 16 s on 4 vCPUs (AMD EPYC).", "Together these used 2.7 vCPU-minutes."]}}